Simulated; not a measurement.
{"formula": "C6H16Cl2N2O3", "space_group": "P2_1", "property": "effective masses", "method": {"name": "r²SCAN+rVV10 without spin–orbit coupling or phonons, as the bare bands' conductivity masses, averaged over each edge's carriers at 300 K", "program": "The DFT code and BoltzTraP2 26.3.1"}, "notes": ["A carrier's mass is the harmonic mean over directions.", "The distance to the next band is the least at one k-point, among the states within 0.1 eV of the edge.", "Coordinates of k are in the reciprocal axes of the conventional cell.", "The remaining notes are on the crystal's structure and ground state.", "In a crystal of molecules, the gap in r²SCAN+rVV10 was typically 35 to 45% narrower than by G₀W₀ in our tests."], "caution": "Some of these results are doubtful; see the notes after them.", "values": {"electron_mass_mₑ": 1.1, "electron_masses_by_direction_mₑ": {"at 22° from the normal to the bc plane": 0.97, "at 22° from c": 1.1, "along b": 1.2}, "electron_density_of_states_mass_mₑ": 1.1, "effective_density_of_conduction_states_at_300_K_per_cm3": 2.9e+19, "conduction_bottom_at": "Γ", "distance_to_the_next_conduction_band_eV": 0.64, "hole_mass_mₑ": 8.1, "hole_masses_by_direction_mₑ": {"along a": 4.5, "along b": 11, "normal to the ab plane": 18}, "hole_density_of_states_mass_mₑ": 9.2, "effective_density_of_valence_states_at_300_K_per_cm3": 7e+20, "valence_top_at": "near k = (0.42, 0, −0.14)", "distance_to_the_next_valence_band_eV": 0.0}, "structure": {"cell": {"a": 7.553, "b": 9.053, "c": 7.795, "beta": 112.93}, "sites": [["C", "2a", 0.0434, 0, 0.4243], ["C", "2a", 0.0734, 0.1379, 0.3237], ["C", "2a", 0.1534, 0.0363, 0.6315], ["C", "2a", 0.3296, 0.1164, 0.6291], ["C", "2a", 0.3989, 0.7983, 0.2063], ["C", "2a", 0.4429, 0.2009, 0.8069], ["H", "2a", 0.0184, 0.5821, 0.2423], ["H", "2a", 0.0516, 0.7102, 0.7193], ["H", "2a", 0.1059, 0.1132, 0.2027], ["H", "2a", 0.1042, 0.9015, 0.3876], ["H", "2a", 0.1915, 0.9364, 0.7163], ["H", "2a", 0.1699, 0.8885, 0.0088], ["H", "2a", 0.2152, 0.5568, 0.5949], ["H", "2a", 0.1972, 0.3152, 0.5089], ["H", "2a", 0.2969, 0.7321, 0.242], ["H", "2a", 0.3419, 0.2437, 0.4084], ["H", "2a", 0.343, 0.2674, 0.8452], ["H", "2a", 0.3532, 0.5372, 0.0531], ["H", "2a", 0.4226, 0.039, 0.5953], ["H", "2a", 0.4221, 0.6467, 0.9128], ["H", "2a", 0.4341, 0.0134, 0.9676], ["H", "2a", 0.4624, 0.8812, 0.3159], ["O", "2a", 0.0476, 0.1375, 0.6916], ["O", "2a", 0.1526, 0.4683, 0.6194], ["O", "2a", 0.3052, 0.8679, 0.0304], ["N", "2a", 0.2415, 0.218, 0.4652], ["N", "2a", 0.4689, 0.5918, 0.0399], ["Cl", "2a", 0.1204, 0.4382, 0.0947], ["Cl", "2a", 0.4195, 0.7252, 0.6548]], "relaxed_in": "r²SCAN+rVV10", "starting_structure": "a measured one from the Crystallography Open Database"}, "ground_state": {"method": "r²SCAN+rVV10", "program": "dft", "energy_above_hull_meV_per_atom": 155, "magnetic_order": "none"}, "notes_on_the_results": {"notes": ["The remaining notes are on the crystal's structure and ground state.", "Another structure of this formula, a measured one (COD 2022065) in space group P2_1 too, made of separate Cl and C₆H₁₆O₃N₂ groups whose atoms are bonded differently, lies 34 meV per atom below the crystal."], "on_the_method": {"known_error": "We have no test on crystals of molecules or on bands as narrow as its holes', whose masses depend strongly on the functional, and whose real carriers often hop as small polarons."}}, "run_times": {"this_property": ["r²SCAN+rVV10 single point with band energies, 7 runs (58 atoms, 20 k-points): from 14 s (bands at 1 k-point) to 3.1 min (bands at 320 k-points) on 16 vCPUs, summing to 8.7 min.", "BoltzTraP2, band interpolation and Boltzmann transport (58 atoms, 8 bands, 527 irreducible k-points): 13 s on 4 vCPUs (AMD EPYC).", "Together these used 2.3 vCPU-hours."]}}